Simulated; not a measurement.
{"formula": "Ca3Cu2Zn2As4", "space_group": "P-3m1", "property": "band gap under pressure", "method": {"name": "r²SCAN, from cells of slightly less and more volume with the shape and atoms relaxed, at 0 K", "program": "dft", "known_error": "In our tests of r²SCAN on nine mostly stiff crystals without moments, the gap's dE/d ln V was on average 1.0 eV from the measured one and its dE/dP 7 meV per GPa, though a soft crystal's error per GPa can be many times that."}, "caution": "The crystal's structure or ground state is in some doubt; see the notes after the results.", "values": {"gap_slope_with_pressure_meV_per_GPa": 20.6, "gap_slope_with_log_volume_eV": -1.37, "least_direct_gap_slope_with_log_volume_eV": -1.36, "hydrostatic_bulk_modulus_GPa": 66.7}, "structure": {"cell": {"a": 4.155, "c": 14.911}, "sites": [["Ca", "1a", 0, 0, 0], ["Ca", "2c", 0, 0, 0.2661], ["Cu", "2d", "1/3", "2/3", 0.1347], ["Zn", "2d", "1/3", "2/3", 0.5616], ["As", "2d", "1/3", "2/3", 0.3876], ["As", "2d", "1/3", "2/3", 0.8669]], "relaxed_in": "r²SCAN", "starting_structure": "a calculated one from the Open Quantum Materials Database"}, "ground_state": {"method": "r²SCAN", "program": "dft", "energy_above_hull_meV_per_atom": 0, "band_gap_eV": 0.21, "magnetic_order": "none"}, "notes_on_the_results": {"notes": ["With 1% less and more volume (steps of 0.01 in ln V), and the shape and atoms relaxed, the pressure changes by +0.68 and −0.65 GPa, which is a bulk modulus of 66.7 GPa. Each 1% of volume changes a by 0.26% and c by 0.49%.", "The r²SCAN gap changes by +14 meV when squeezed and by −13 meV when stretched, so dE/d ln V is −1.37 eV and dE/dP is 20.6 meV per GPa.", "The gap stays direct, so the least direct gap has nearly the same slope.", "The remaining notes are on the crystal's structure and ground state.", "In r²SCAN, a gap as narrow as this crystal's is often half the real one, or less."]}, "run_times": {"this_property": ["r²SCAN relaxation in a fixed cell, 5 runs (11 atoms, 225 k-points): from 8 s (2 steps) to 14 s (4 steps) on 16 vCPUs (AMD EPYC), summing to 54 s.", "r²SCAN single point with band energies, 3 runs (11 atoms, 144 k-points, bands at 95 k-points): 11 to 13 s each on 16 vCPUs (AMD EPYC), summing to 36 s.", "Together these used 24 vCPU-minutes."]}}